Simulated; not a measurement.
{"material": "amorphous Ge₀.₇Hf₀.₃O₂ on 4H-SiC", "family": "amorphous insulators on GaN and silicon carbide", "design": {"channel": "4H-SiC", "host": "Ge", "guest": "Hf", "share": 0.3, "nitrogen": 0}, "what": "one periodic stack of amorphous Ge₀.₇Hf₀.₃O₂ and 4H-SiC(0001), with two interfaces", "formula": "Hf10C120Ge24H24O80Si120", "method": "Quenched from the melt with the learned potential PET-MAD, and partly relaxed in r²SCAN with the channel's inner planes held. The barriers use this stack's line-up, HSE06 edges for the channel, and dielectric-dependent PBE0 edges for the vibrating glass. The channel is two mirrored halves, whose backs are capped with hydrogen and face each other across a gap.", "check_against_measurements": {"summary": "Barriers for holes were compared with 18 photoemission values from three groups, mostly of simple oxides on GaN. A change of insulator within one group's values was 0.63 eV off, against 1.03 eV for predicting no change, but among the metal oxides alone it was hardly better than predicting no change. Barriers for electrons failed the same check (1.6 eV off, no better than no change), and oxynitrides, the interface's own dipole and the other properties are unchecked.", "properties": {"barrier for holes": {"bar": "missed, with an error in a change of 0.63 eV, where 0.5 was allowed and predicting no change gives 1.03", "least_change_taken_as_resolved": "0.65 eV"}}, "failed": {"barrier for electrons": "an error in a change of 1.63 eV, against a bar of 0.50 and 1.60 for predicting no change"}}, "known_limit": "Against 12 measured cases on GaN and SiC, ten of this method's conduction edges were within about 0.8 eV, as often high as low. MgO's was about 3 eV too low, and that of an oxide of Al and Ti 1.5 eV too high. So a change in the barrier for electrons between insulators was no better than predicting none.", "caveats": ["By our own rule, a cell is partly crystallised if its cations' strongest Bragg peak is over half a perfect crystal's. Glassy ones have 0.15 to 0.4 of it, and some lie between.", "The hybrid's gaps of these glasses can miss those of real films by about 2 eV either way. Silica's is 9.9 eV against a measured 8.9 (Afanas'ev and Stesmans, 2000), and MgO's barriers on GaN are 2.3 eV for holes and 0.1 for electrons, against a measured 1.2 and 2.8 (Supardan and colleagues, 2019)."], "quench_ps": 13.8, "partly_crystallised": false, "strongest_bragg_peak_of_the_cations": 0.234, "barriers_ev": {"electrons": 0.058, "holes": 3.39}, "r2scan_gap_at_one_k_point_ev": 2.275, "largest_force_left_ev_angstrom": 0.11, "structure_from_learned_potential": {"lattice_angstrom": [[9.228, 5.328, 0.0], [-9.228, 5.328, 0.0], [0.0, 0.0, 45.321]], "sites_fractional": [["Si", 0.9973, 0.4961, 0.606], ["Si", 0.1648, 0.8294, 0.6055], ["Si", 0.9984, 0.9922, 0.6055], ["Si", 0.1595, 0.3272, 0.6035], ["Si", 0.3324, 0.6621, 0.6052], ["Si", 0.3283, 0.169, 0.6068], ["Si", 0.5004, 0.5027, 0.6043], ["Si", 0.6676, 0.8341, 0.6046], ["Si", 0.4995, 0.0001, 0.6036], ["Si", 0.6655, 0.3326, 0.6038], ["Si", 0.8346, 0.6676, 0.6042], ["Si", 0.8303, 0.166, 0.6045], ["C", 0.1661, 0.6635, 0.5918], ["C", 0.331, 0.0012, 0.5924], ["C", 0.163, 0.1624, 0.5909], ["C", 0.33, 0.4961, 0.5907], ["C", 0.4981, 0.8312, 0.5912], ["C", 0.4973, 0.3329, 0.5918], ["C", 0.6671, 0.6677, 0.5904], ["C", 0.8346, 0.0003, 0.5915], ["C", 0.6653, 0.1659, 0.5896], ["C", 0.8328, 0.4992, 0.5911], ["C", 0.0013, 0.831, 0.59], ["C", 0.9963, 0.3314, 0.5905], ["Si", 0.1663, 0.6659, 0.5497], ["Si", 0.3325, 0.0006, 0.5498], ["Si", 0.166, 0.1655, 0.5493], ["Si", 0.3327, 0.4995, 0.5492], ["Si", 0.4995, 0.8327, 0.5493], ["Si", 0.4991, 0.3329, 0.5496], ["Si", 0.6669, 0.667, 0.5491], ["Si", 0.8338, 0.0002, 0.5495], ["Si", 0.6666, 0.1666, 0.5487], ["Si", 0.8335, 0.5, 0.5494], ["Si", 0.0004, 0.8331, 0.5491], ["Si", 0.9991, 0.333, 0.5491], ["C", 0.1667, 0.5, 0.5353], ["C", 0.3333, 0.8333, 0.5353], ["C", 0.1667, 1.0, 0.5353], ["C", 0.3333, 0.3333, 0.5353], ["C", 0.5, 0.6667, 0.5353], ["C", 0.5, 0.1667, 0.5353], ["C", 0.6667, 0.5, 0.5353], ["C", 0.8333, 0.8333, 0.5353], ["C", 0.6667, 1.0, 0.5353], ["C", 0.8333, 0.3333, 0.5353], ["C", 0.0, 0.6667, 0.5353], ["C", 0.0, 0.1667, 0.5353], ["Si", 0.1667, 0.5, 0.4936], ["Si", 0.3333, 0.8333, 0.4936], ["Si", 0.1667, 1.0, 0.4936], ["Si", 0.3333, 0.3333, 0.4936], ["Si", 0.5, 0.6667, 0.4936], ["Si", 0.5, 0.1667, 0.4936], ["Si", 0.6667, 0.5, 0.4936], ["Si", 0.8333, 0.8333, 0.4936], ["Si", 0.6667, 1.0, 0.4936], ["Si", 0.8333, 0.3333, 0.4936], ["Si", 0.0, 0.6667, 0.4936], ["Si", 0.0, 0.1667, 0.4936], ["C", 0.1667, 0.6667, 0.4796], ["C", 0.3333, 0.0, 0.4796], ["C", 0.1667, 0.1667, 0.4796], ["C", 0.3333, 0.5, 0.4796], ["C", 0.5, 0.8333, 0.4796], ["C", 0.5, 0.3333, 0.4796], ["C", 0.6667, 0.6667, 0.4796], ["C", 0.8333, 0.0, 0.4796], ["C", 0.6667, 0.1667, 0.4796], ["C", 0.8333, 0.5, 0.4796], ["C", 0.0, 0.8333, 0.4796], ["C", 0.0, 0.3333, 0.4796], ["Si", 0.1667, 0.6667, 0.438], ["Si", 0.3333, 0.0, 0.438], ["Si", 0.1667, 0.1667, 0.438], ["Si", 0.3333, 0.5, 0.438], ["Si", 0.5, 0.8333, 0.438], ["Si", 0.5, 0.3333, 0.438], ["Si", 0.6667, 0.6667, 0.438], ["Si", 0.8333, 0.0, 0.438], ["Si", 0.6667, 0.1667, 0.438], ["Si", 0.8333, 0.5, 0.438], ["Si", 0.0, 0.8333, 0.438], ["Si", 0.0, 0.3333, 0.438], ["C", 1.0, 0.5, 0.4242], ["C", 0.1667, 0.8333, 0.4242], ["C", 0.0, 0.0, 0.4242], ["C", 0.1667, 0.3333, 0.4242], ["C", 0.3333, 0.6667, 0.4242], ["C", 0.3333, 0.1667, 0.4242], ["C", 0.5, 0.5, 0.4242], ["C", 0.6667, 0.8333, 0.4242], ["C", 0.5, 1.0, 0.4242], ["C", 0.6667, 0.3333, 0.4242], ["C", 0.8333, 0.6667, 0.4242], ["C", 0.8333, 0.1667, 0.4242], ["Si", 1.0, 0.5, 0.3824], ["Si", 0.1667, 0.8333, 0.3824], ["Si", 0.0, 0.0, 0.3824], ["Si", 0.1667, 0.3333, 0.3824], ["Si", 0.3333, 0.6667, 0.3824], ["Si", 0.3333, 0.1667, 0.3824], ["Si", 0.5, 0.5, 0.3824], ["Si", 0.6667, 0.8333, 0.3824], ["Si", 0.5, 1.0, 0.3824], ["Si", 0.6667, 0.3333, 0.3824], ["Si", 0.8333, 0.6667, 0.3824], ["Si", 0.8333, 0.1667, 0.3824], ["C", 0.1667, 0.6667, 0.3685], ["C", 0.3333, 0.0, 0.3685], ["C", 0.1667, 0.1667, 0.3685], ["C", 0.3333, 0.5, 0.3685], ["C", 0.5, 0.8333, 0.3685], ["C", 0.5, 0.3333, 0.3685], ["C", 0.6667, 0.6667, 0.3685], ["C", 0.8333, 0.0, 0.3685], ["C", 0.6667, 0.1667, 0.3685], ["C", 0.8333, 0.5, 0.3685], ["C", 0.0, 0.8333, 0.3685], ["C", 0.0, 0.3333, 0.3685], ["H", 0.1667, 0.6667, 0.3449], ["H", 0.3333, 0.0, 0.3449], ["H", 0.1667, 0.1667, 0.3449], ["H", 0.3333, 0.5, 0.3449], ["H", 0.5, 0.8333, 0.3449], ["H", 0.5, 0.3333, 0.3449], ["H", 0.6667, 0.6667, 0.3449], ["H", 0.8333, 0.0, 0.3449], ["H", 0.6667, 0.1667, 0.3449], ["H", 0.8333, 0.5, 0.3449], ["H", 0.0, 0.8333, 0.3449], ["H", 0.0, 0.3333, 0.3449], ["Si", 0.9992, 0.5037, 0.0031], ["Si", 0.1693, 0.8394, 0.9999], ["Si", 0.0033, 0.007, 0.9974], ["Si", 0.1637, 0.3402, 0.9999], ["Si", 0.3356, 0.6744, 0.0013], ["Si", 0.3341, 0.1717, 0.9994], ["Si", 0.5004, 0.5111, 0.9982], ["Si", 0.6681, 0.8385, 0.9995], ["Si", 0.4982, 0.0063, 0.0001], ["Si", 0.6703, 0.343, 0.9988], ["Si", 0.8375, 0.672, 0.9999], ["Si", 0.8316, 0.1711, 0.0014], ["C", 0.1678, 0.6726, 0.0146], ["C", 0.3332, 0.0054, 0.0146], ["C", 0.1669, 0.1723, 0.0125], ["C", 0.3336, 0.5052, 0.0139], ["C", 0.5029, 0.8407, 0.0138], ["C", 0.5007, 0.3412, 0.0118], ["C", 0.6688, 0.672, 0.0132], ["C", 0.8358, 0.0038, 0.0129], ["C", 0.665, 0.1724, 0.0136], ["C", 0.8336, 0.5053, 0.0152], ["C", 0.0027, 0.841, 0.0128], ["C", 0.9979, 0.336, 0.0154], ["Si", 0.1671, 0.6681, 0.0559], ["Si", 0.3332, 0.0009, 0.0557], ["Si", 0.1664, 0.1672, 0.0548], ["Si", 0.3336, 0.5006, 0.0554], ["Si", 0.5008, 0.8348, 0.0555], ["Si", 0.5001, 0.335, 0.0546], ["Si", 0.6668, 0.6672, 0.0551], ["Si", 0.8341, 0.0001, 0.0551], ["Si", 0.6661, 0.1679, 0.0554], ["Si", 0.8328, 0.5006, 0.056], ["Si", 0.0006, 0.8351, 0.055], ["Si", 0.9996, 0.3335, 0.0562], ["C", 0.1667, 0.5, 0.0693], ["C", 0.3333, 0.8333, 0.0693], ["C", 0.1667, 1.0, 0.0693], ["C", 0.3333, 0.3333, 0.0693], ["C", 0.5, 0.6667, 0.0693], ["C", 0.5, 0.1667, 0.0693], ["C", 0.6667, 0.5, 0.0693], ["C", 0.8333, 0.8333, 0.0693], ["C", 0.6667, 1.0, 0.0693], ["C", 0.8333, 0.3333, 0.0693], ["C", 0.0, 0.6667, 0.0693], ["C", 0.0, 0.1667, 0.0693], ["Si", 0.1667, 0.5, 0.1111], ["Si", 0.3333, 0.8333, 0.1111], ["Si", 0.1667, 1.0, 0.1111], ["Si", 0.3333, 0.3333, 0.1111], ["Si", 0.5, 0.6667, 0.1111], ["Si", 0.5, 0.1667, 0.1111], ["Si", 0.6667, 0.5, 0.1111], ["Si", 0.8333, 0.8333, 0.1111], ["Si", 0.6667, 1.0, 0.1111], ["Si", 0.8333, 0.3333, 0.1111], ["Si", 0.0, 0.6667, 0.1111], ["Si", 0.0, 0.1667, 0.1111], ["C", 0.1667, 0.6667, 0.125], ["C", 0.3333, 0.0, 0.125], ["C", 0.1667, 0.1667, 0.125], ["C", 0.3333, 0.5, 0.125], ["C", 0.5, 0.8333, 0.125], ["C", 0.5, 0.3333, 0.125], ["C", 0.6667, 0.6667, 0.125], ["C", 0.8333, 0.0, 0.125], ["C", 0.6667, 0.1667, 0.125], ["C", 0.8333, 0.5, 0.125], ["C", 0.0, 0.8333, 0.125], ["C", 0.0, 0.3333, 0.125], ["Si", 0.1667, 0.6667, 0.1667], ["Si", 0.3333, 0.0, 0.1667], ["Si", 0.1667, 0.1667, 0.1667], ["Si", 0.3333, 0.5, 0.1667], ["Si", 0.5, 0.8333, 0.1667], ["Si", 0.5, 0.3333, 0.1667], ["Si", 0.6667, 0.6667, 0.1667], ["Si", 0.8333, 0.0, 0.1667], ["Si", 0.6667, 0.1667, 0.1667], ["Si", 0.8333, 0.5, 0.1667], ["Si", 0.0, 0.8333, 0.1667], ["Si", 0.0, 0.3333, 0.1667], ["C", 1.0, 0.5, 0.1804], ["C", 0.1667, 0.8333, 0.1804], ["C", 0.0, 0.0, 0.1804], ["C", 0.1667, 0.3333, 0.1804], ["C", 0.3333, 0.6667, 0.1804], ["C", 0.3333, 0.1667, 0.1804], ["C", 0.5, 0.5, 0.1804], ["C", 0.6667, 0.8333, 0.1804], ["C", 0.5, 1.0, 0.1804], ["C", 0.6667, 0.3333, 0.1804], ["C", 0.8333, 0.6667, 0.1804], ["C", 0.8333, 0.1667, 0.1804], ["Si", 1.0, 0.5, 0.2222], ["Si", 0.1667, 0.8333, 0.2222], ["Si", 0.0, 0.0, 0.2222], ["Si", 0.1667, 0.3333, 0.2222], ["Si", 0.3333, 0.6667, 0.2222], ["Si", 0.3333, 0.1667, 0.2222], ["Si", 0.5, 0.5, 0.2222], ["Si", 0.6667, 0.8333, 0.2222], ["Si", 0.5, 1.0, 0.2222], ["Si", 0.6667, 0.3333, 0.2222], ["Si", 0.8333, 0.6667, 0.2222], ["Si", 0.8333, 0.1667, 0.2222], ["C", 0.1667, 0.6667, 0.2361], ["C", 0.3333, 0.0, 0.2361], ["C", 0.1667, 0.1667, 0.2361], ["C", 0.3333, 0.5, 0.2361], ["C", 0.5, 0.8333, 0.2361], ["C", 0.5, 0.3333, 0.2361], ["C", 0.6667, 0.6667, 0.2361], ["C", 0.8333, 0.0, 0.2361], ["C", 0.6667, 0.1667, 0.2361], ["C", 0.8333, 0.5, 0.2361], ["C", 0.0, 0.8333, 0.2361], ["C", 0.0, 0.3333, 0.2361], ["H", 0.1667, 0.6667, 0.2597], ["H", 0.3333, 0.0, 0.2597], ["H", 0.1667, 0.1667, 0.2597], ["H", 0.3333, 0.5, 0.2597], ["H", 0.5, 0.8333, 0.2597], ["H", 0.5, 0.3333, 0.2597], ["H", 0.6667, 0.6667, 0.2597], ["H", 0.8333, 0.0, 0.2597], ["H", 0.6667, 0.1667, 0.2597], ["H", 0.8333, 0.5, 0.2597], ["H", 0.0, 0.8333, 0.2597], ["H", 0.0, 0.3333, 0.2597], ["Hf", 0.8556, 0.5184, 0.9388], ["O", 0.8404, 0.575, 0.8953], ["O", 0.6645, 0.3206, 0.6399], ["O", 0.6545, 0.2102, 0.6925], ["Hf", 0.1817, 0.5272, 0.941], ["O", 0.5024, 0.5163, 0.64], ["O", 0.8287, 0.4215, 0.7974], ["O", 0.4656, 0.3126, 0.7852], ["Ge", 0.0148, 0.0451, 0.9228], ["Ge", 0.6575, 0.1656, 0.6556], ["Hf", 0.8454, 0.9429, 0.8365], ["O", 0.3108, 0.0107, 0.909], ["O", 0.9834, 0.6648, 0.6856], ["Ge", 0.1824, 0.1191, 0.8088], ["Ge", 0.4995, 0.3224, 0.7486], ["O", 0.1937, 0.8597, 0.8506], ["O", 0.1797, 0.0367, 0.776], ["O", 0.8281, 0.3269, 0.9179], ["Hf", 0.9899, 0.4817, 0.6849], ["O", 0.9857, 0.5766, 0.8434], ["O", 0.7522, 0.0105, 0.6933], ["O", 0.7202, 0.8637, 0.8749], ["O", 0.278, 0.463, 0.9141], ["O", 0.327, 0.1624, 0.8375], ["Ge", 0.4119, 0.5721, 0.665], ["O", 0.4777, 0.7421, 0.9123], ["O", 0.4199, 0.9473, 0.6935], ["O", 0.4625, 0.5886, 0.7935], ["O", 0.0598, 0.0339, 0.8402], ["O", 0.4839, 0.0101, 0.9639], ["O", 0.853, 0.6687, 0.9644], ["O", 0.7894, 0.1818, 0.7653], ["Ge", 0.8157, 0.7268, 0.8882], ["O", 0.8137, 0.1682, 0.641], ["O", 0.9877, 0.8954, 0.8993], ["O", 0.3209, 0.4096, 0.6849], ["O", 0.6682, 0.8401, 0.6402], ["O", 0.8392, 0.8161, 0.6895], ["O", 0.8553, 0.9202, 0.7946], ["Ge", 0.5085, 0.0956, 0.7157], ["O", 0.9469, 0.2961, 0.7056], ["O", 0.9932, 0.4809, 0.6416], ["Ge", 0.9301, 0.129, 0.7059], ["Ge", 0.6154, 0.0569, 0.7802], ["O", 0.3156, 0.1823, 0.6436], ["O", 0.8295, 0.1669, 0.9659], ["O", 0.076, 0.7209, 0.7932], ["Hf", 0.8005, 0.5675, 0.8187], ["O", 0.0601, 0.5663, 0.9128], ["O", 0.293, 0.6809, 0.826], ["O", 0.9539, 0.8135, 0.7455], ["Hf", 0.1322, 0.9879, 0.732], ["O", 0.1904, 0.8234, 0.7328], ["O", 0.6182, 0.4639, 0.837], ["Ge", 0.7854, 0.1562, 0.9295], ["O", 0.5109, 0.0118, 0.6398], ["O", 0.1587, 0.8195, 0.6415], ["O", 0.9767, 0.5109, 0.7435], ["Ge", 0.5884, 0.6147, 0.7637], ["O", 0.0005, 0.9741, 0.6413], ["Ge", 0.3946, 0.7131, 0.7936], ["Hf", 0.2136, 0.0247, 0.872], ["O", 0.0994, 0.1457, 0.6939], ["O", 0.7336, 0.6228, 0.7825], ["O", 0.1478, 0.3518, 0.9648], ["O", 0.8984, 0.1032, 0.9119], ["O", 0.6917, 0.3644, 0.9633], ["O", 0.5023, 0.02, 0.7501], ["O", 0.5076, 0.4831, 0.7365], ["Ge", 0.5677, 0.6903, 0.9389], ["O", 0.7954, 0.0938, 0.8334], ["O", 0.572, 0.1312, 0.8101], ["O", 0.8417, 0.6778, 0.6397], ["O", 0.5264, 0.7045, 0.69], ["O", 0.3303, 0.1567, 0.9631], ["O", 0.6895, 0.6674, 0.9169], ["Ge", 0.8221, 0.3641, 0.7622], ["O", 0.184, 0.8509, 0.9634], ["O", 0.3897, 0.1711, 0.7247], ["O", 0.2745, 0.6596, 0.7642], ["O", 0.1918, 0.6026, 0.6927], ["Ge", 0.1209, 0.6791, 0.7579], ["O", 0.5584, 0.8784, 0.7935], ["Hf", 0.2223, 0.7999, 0.6843], ["O", 0.7352, 0.2878, 0.8617], ["Ge", 0.5854, 0.8953, 0.8901], ["O", 0.3367, 0.6539, 0.6417], ["O", 0.6203, 0.0345, 0.9151], ["O", 0.6695, 0.3363, 0.7412], ["Ge", 0.3322, 0.0063, 0.9468], ["O", 0.0116, 0.0101, 0.9603], ["Ge", 0.2196, 0.2479, 0.6649], ["Hf", 0.9284, 0.4344, 0.8781], ["O", 0.1322, 0.9322, 0.6887], ["O", 0.4997, 0.535, 0.9619], ["Ge", 0.1475, 0.713, 0.8283], ["O", 0.209, 0.2902, 0.8049], ["O", 0.8387, 0.7432, 0.849], ["O", 0.6629, 0.7854, 0.7466], ["O", 0.0025, 0.5067, 0.967], ["Ge", 0.9686, 0.8123, 0.6649], ["Ge", 0.8457, 0.8805, 0.7577], ["Ge", 0.6974, 0.8382, 0.6779], ["O", 0.3448, 0.4132, 0.8604], ["Ge", 0.6554, 0.1256, 0.8433], ["O", 0.1404, 0.3117, 0.6394], ["Ge", 0.2048, 0.3499, 0.8847], ["Hf", 0.4175, 0.3888, 0.8226], ["O", 0.1674, 0.1695, 0.8992], ["O", 0.5238, 0.9602, 0.8609], ["O", 0.9559, 0.0519, 0.7391], ["O", 0.3365, 0.6796, 0.9653], ["O", 0.0499, 0.3458, 0.8719], ["O", 0.666, 0.8383, 0.9631]]}, "structure_after_r2scan": {"lattice_angstrom": [[9.228, 5.328, 0.0], [-9.228, 5.328, 0.0], [0.0, 0.0, 45.321]], "sites_fractional": [["Si", 0.9974, 0.4939, 0.6055], ["Si", 0.1642, 0.8276, 0.6046], ["Si", 0.9992, 0.9905, 0.6056], ["Si", 0.1597, 0.3261, 0.6034], ["Si", 0.3326, 0.6616, 0.6053], ["Si", 0.329, 0.1675, 0.6063], ["Si", 0.4999, 0.5014, 0.6042], ["Si", 0.6681, 0.8324, 0.6048], ["Si", 0.4982, 0.998, 0.6033], ["Si", 0.6653, 0.3315, 0.6039], ["Si", 0.8345, 0.6652, 0.6041], ["Si", 0.8304, 0.1638, 0.6044], ["C", 0.1663, 0.6621, 0.5917], ["C", 0.3305, 0.9993, 0.5921], ["C", 0.1631, 0.1613, 0.5909], ["C", 0.3298, 0.4954, 0.5909], ["C", 0.4986, 0.8301, 0.5913], ["C", 0.4979, 0.3322, 0.5917], ["C", 0.6672, 0.6661, 0.5906], ["C", 0.8349, 0.9987, 0.5917], ["C", 0.6649, 0.1643, 0.5898], ["C", 0.8326, 0.4972, 0.5911], ["C", 0.0006, 0.8291, 0.5898], ["C", 0.9963, 0.3294, 0.5905], ["Si", 0.1665, 0.6655, 0.5495], ["Si", 0.3324, 0.0003, 0.5496], ["Si", 0.1659, 0.1652, 0.5493], ["Si", 0.3325, 0.4993, 0.5492], ["Si", 0.4997, 0.8324, 0.5493], ["Si", 0.4993, 0.3329, 0.5495], ["Si", 0.6669, 0.6667, 0.5492], ["Si", 0.834, 0.9999, 0.5495], ["Si", 0.6666, 0.1664, 0.5487], ["Si", 0.8334, 0.4996, 0.5493], ["Si", 0.0002, 0.8328, 0.5489], ["Si", 0.999, 0.3325, 0.549], ["C", 0.1667, 0.5, 0.5353], ["C", 0.3333, 0.8333, 0.5353], ["C", 0.1667, 1.0, 0.5353], ["C", 0.3333, 0.3333, 0.5353], ["C", 0.5, 0.6667, 0.5353], ["C", 0.5, 0.1667, 0.5353], ["C", 0.6667, 0.5, 0.5353], ["C", 0.8333, 0.8333, 0.5353], ["C", 0.6667, 1.0, 0.5353], ["C", 0.8333, 0.3333, 0.5353], ["C", 0.0, 0.6667, 0.5353], ["C", 0.0, 0.1667, 0.5353], ["Si", 0.1667, 0.5, 0.4936], ["Si", 0.3333, 0.8333, 0.4936], ["Si", 0.1667, 1.0, 0.4936], ["Si", 0.3333, 0.3333, 0.4936], ["Si", 0.5, 0.6667, 0.4936], ["Si", 0.5, 0.1667, 0.4936], ["Si", 0.6667, 0.5, 0.4936], ["Si", 0.8333, 0.8333, 0.4936], ["Si", 0.6667, 1.0, 0.4936], ["Si", 0.8333, 0.3333, 0.4936], ["Si", 0.0, 0.6667, 0.4936], ["Si", 0.0, 0.1667, 0.4936], ["C", 0.1667, 0.6667, 0.4796], ["C", 0.3333, 0.0, 0.4796], ["C", 0.1667, 0.1667, 0.4796], ["C", 0.3333, 0.5, 0.4796], ["C", 0.5, 0.8333, 0.4796], ["C", 0.5, 0.3333, 0.4796], ["C", 0.6667, 0.6667, 0.4796], ["C", 0.8333, 0.0, 0.4796], ["C", 0.6667, 0.1667, 0.4796], ["C", 0.8333, 0.5, 0.4796], ["C", 0.0, 0.8333, 0.4796], ["C", 0.0, 0.3333, 0.4796], ["Si", 0.1667, 0.6667, 0.438], ["Si", 0.3333, 0.0, 0.438], ["Si", 0.1667, 0.1667, 0.438], ["Si", 0.3333, 0.5, 0.438], ["Si", 0.5, 0.8333, 0.438], ["Si", 0.5, 0.3333, 0.438], ["Si", 0.6667, 0.6667, 0.438], ["Si", 0.8333, 0.0, 0.438], ["Si", 0.6667, 0.1667, 0.438], ["Si", 0.8333, 0.5, 0.438], ["Si", 0.0, 0.8333, 0.438], ["Si", 0.0, 0.3333, 0.438], ["C", 1.0, 0.5, 0.4242], ["C", 0.1667, 0.8333, 0.4242], ["C", 0.0, 0.0, 0.4242], ["C", 0.1667, 0.3333, 0.4242], ["C", 0.3333, 0.6667, 0.4242], ["C", 0.3333, 0.1667, 0.4242], ["C", 0.5, 0.5, 0.4242], ["C", 0.6667, 0.8333, 0.4242], ["C", 0.5, 1.0, 0.4242], ["C", 0.6667, 0.3333, 0.4242], ["C", 0.8333, 0.6667, 0.4242], ["C", 0.8333, 0.1667, 0.4242], ["Si", 1.0, 0.5, 0.3824], ["Si", 0.1667, 0.8333, 0.3824], ["Si", 0.0, 0.0, 0.3824], ["Si", 0.1667, 0.3333, 0.3824], ["Si", 0.3333, 0.6667, 0.3824], ["Si", 0.3333, 0.1667, 0.3824], ["Si", 0.5, 0.5, 0.3824], ["Si", 0.6667, 0.8333, 0.3824], ["Si", 0.5, 1.0, 0.3824], ["Si", 0.6667, 0.3333, 0.3824], ["Si", 0.8333, 0.6667, 0.3824], ["Si", 0.8333, 0.1667, 0.3824], ["C", 0.1667, 0.6667, 0.3685], ["C", 0.3333, 0.0, 0.3685], ["C", 0.1667, 0.1667, 0.3685], ["C", 0.3333, 0.5, 0.3685], ["C", 0.5, 0.8333, 0.3685], ["C", 0.5, 0.3333, 0.3685], ["C", 0.6667, 0.6667, 0.3685], ["C", 0.8333, 0.0, 0.3685], ["C", 0.6667, 0.1667, 0.3685], ["C", 0.8333, 0.5, 0.3685], ["C", 0.0, 0.8333, 0.3685], ["C", 0.0, 0.3333, 0.3685], ["H", 0.1667, 0.6667, 0.3449], ["H", 0.3333, 0.0, 0.3449], ["H", 0.1667, 0.1667, 0.3449], ["H", 0.3333, 0.5, 0.3449], ["H", 0.5, 0.8333, 0.3449], ["H", 0.5, 0.3333, 0.3449], ["H", 0.6667, 0.6667, 0.3449], ["H", 0.8333, 0.0, 0.3449], ["H", 0.6667, 0.1667, 0.3449], ["H", 0.8333, 0.5, 0.3449], ["H", 0.0, 0.8333, 0.3449], ["H", 0.0, 0.3333, 0.3449], ["Si", 0.9993, 0.5007, 0.0029], ["Si", 0.1693, 0.8362, 0.0001], ["Si", 0.0034, 0.0035, 0.9977], ["Si", 0.1636, 0.3362, 0.0003], ["Si", 0.3354, 0.6707, 0.0011], ["Si", 0.3342, 0.1685, 0.9993], ["Si", 0.5003, 0.5064, 0.9989], ["Si", 0.6686, 0.8348, 0.9995], ["Si", 0.4995, 0.0036, 0.0003], ["Si", 0.6701, 0.3393, 0.999], ["Si", 0.8379, 0.6687, 0.0001], ["Si", 0.8317, 0.1677, 0.0015], ["C", 0.1678, 0.6696, 0.0144], ["C", 0.3338, 0.0027, 0.0145], ["C", 0.1673, 0.1693, 0.0125], ["C", 0.3336, 0.5021, 0.014], ["C", 0.5032, 0.8377, 0.0135], ["C", 0.5005, 0.3376, 0.0119], ["C", 0.6691, 0.6689, 0.0132], ["C", 0.8359, 0.0008, 0.0129], ["C", 0.6658, 0.1698, 0.0137], ["C", 0.8339, 0.5023, 0.0151], ["C", 0.0027, 0.838, 0.0128], ["C", 0.9978, 0.3332, 0.0152], ["Si", 0.167, 0.6675, 0.0559], ["Si", 0.3333, 0.0004, 0.0557], ["Si", 0.1665, 0.1667, 0.0549], ["Si", 0.3335, 0.5, 0.0555], ["Si", 0.5007, 0.8341, 0.0554], ["Si", 0.5, 0.3342, 0.0547], ["Si", 0.667, 0.6667, 0.0552], ["Si", 0.8341, 0.9995, 0.0551], ["Si", 0.6662, 0.1674, 0.0554], ["Si", 0.833, 0.5, 0.056], ["Si", 0.0005, 0.8345, 0.0551], ["Si", 0.9994, 0.333, 0.0562], ["C", 0.1667, 0.5, 0.0693], ["C", 0.3333, 0.8333, 0.0693], ["C", 0.1667, 1.0, 0.0693], ["C", 0.3333, 0.3333, 0.0693], ["C", 0.5, 0.6667, 0.0693], ["C", 0.5, 0.1667, 0.0693], ["C", 0.6667, 0.5, 0.0693], ["C", 0.8333, 0.8333, 0.0693], ["C", 0.6667, 1.0, 0.0693], ["C", 0.8333, 0.3333, 0.0693], ["C", 0.0, 0.6667, 0.0693], ["C", 0.0, 0.1667, 0.0693], ["Si", 0.1667, 0.5, 0.1111], ["Si", 0.3333, 0.8333, 0.1111], ["Si", 0.1667, 1.0, 0.1111], ["Si", 0.3333, 0.3333, 0.1111], ["Si", 0.5, 0.6667, 0.1111], ["Si", 0.5, 0.1667, 0.1111], ["Si", 0.6667, 0.5, 0.1111], ["Si", 0.8333, 0.8333, 0.1111], ["Si", 0.6667, 1.0, 0.1111], ["Si", 0.8333, 0.3333, 0.1111], ["Si", 0.0, 0.6667, 0.1111], ["Si", 0.0, 0.1667, 0.1111], ["C", 0.1667, 0.6667, 0.125], ["C", 0.3333, 0.0, 0.125], ["C", 0.1667, 0.1667, 0.125], ["C", 0.3333, 0.5, 0.125], ["C", 0.5, 0.8333, 0.125], ["C", 0.5, 0.3333, 0.125], ["C", 0.6667, 0.6667, 0.125], ["C", 0.8333, 0.0, 0.125], ["C", 0.6667, 0.1667, 0.125], ["C", 0.8333, 0.5, 0.125], ["C", 0.0, 0.8333, 0.125], ["C", 0.0, 0.3333, 0.125], ["Si", 0.1667, 0.6667, 0.1667], ["Si", 0.3333, 0.0, 0.1667], ["Si", 0.1667, 0.1667, 0.1667], ["Si", 0.3333, 0.5, 0.1667], ["Si", 0.5, 0.8333, 0.1667], ["Si", 0.5, 0.3333, 0.1667], ["Si", 0.6667, 0.6667, 0.1667], ["Si", 0.8333, 0.0, 0.1667], ["Si", 0.6667, 0.1667, 0.1667], ["Si", 0.8333, 0.5, 0.1667], ["Si", 0.0, 0.8333, 0.1667], ["Si", 0.0, 0.3333, 0.1667], ["C", 1.0, 0.5, 0.1804], ["C", 0.1667, 0.8333, 0.1804], ["C", 0.0, 0.0, 0.1804], ["C", 0.1667, 0.3333, 0.1804], ["C", 0.3333, 0.6667, 0.1804], ["C", 0.3333, 0.1667, 0.1804], ["C", 0.5, 0.5, 0.1804], ["C", 0.6667, 0.8333, 0.1804], ["C", 0.5, 1.0, 0.1804], ["C", 0.6667, 0.3333, 0.1804], ["C", 0.8333, 0.6667, 0.1804], ["C", 0.8333, 0.1667, 0.1804], ["Si", 1.0, 0.5, 0.2222], ["Si", 0.1667, 0.8333, 0.2222], ["Si", 0.0, 0.0, 0.2222], ["Si", 0.1667, 0.3333, 0.2222], ["Si", 0.3333, 0.6667, 0.2222], ["Si", 0.3333, 0.1667, 0.2222], ["Si", 0.5, 0.5, 0.2222], ["Si", 0.6667, 0.8333, 0.2222], ["Si", 0.5, 1.0, 0.2222], ["Si", 0.6667, 0.3333, 0.2222], ["Si", 0.8333, 0.6667, 0.2222], ["Si", 0.8333, 0.1667, 0.2222], ["C", 0.1667, 0.6667, 0.2361], ["C", 0.3333, 0.0, 0.2361], ["C", 0.1667, 0.1667, 0.2361], ["C", 0.3333, 0.5, 0.2361], ["C", 0.5, 0.8333, 0.2361], ["C", 0.5, 0.3333, 0.2361], ["C", 0.6667, 0.6667, 0.2361], ["C", 0.8333, 0.0, 0.2361], ["C", 0.6667, 0.1667, 0.2361], ["C", 0.8333, 0.5, 0.2361], ["C", 0.0, 0.8333, 0.2361], ["C", 0.0, 0.3333, 0.2361], ["H", 0.1667, 0.6667, 0.2597], ["H", 0.3333, 0.0, 0.2597], ["H", 0.1667, 0.1667, 0.2597], ["H", 0.3333, 0.5, 0.2597], ["H", 0.5, 0.8333, 0.2597], ["H", 0.5, 0.3333, 0.2597], ["H", 0.6667, 0.6667, 0.2597], ["H", 0.8333, 0.0, 0.2597], ["H", 0.6667, 0.1667, 0.2597], ["H", 0.8333, 0.5, 0.2597], ["H", 0.0, 0.8333, 0.2597], ["H", 0.0, 0.3333, 0.2597], ["Hf", 0.8521, 0.5101, 0.9391], ["O", 0.8432, 0.5635, 0.8945], ["O", 0.6639, 0.3181, 0.6402], ["O", 0.6526, 0.1941, 0.6923], ["Hf", 0.1825, 0.5178, 0.9413], ["O", 0.5001, 0.5147, 0.64], ["O", 0.8352, 0.3981, 0.7982], ["O", 0.4693, 0.2864, 0.7867], ["Ge", 0.0171, 0.0344, 0.9228], ["Ge", 0.6548, 0.1609, 0.6547], ["Hf", 0.8513, 0.921, 0.835], ["O", 0.3147, 0.9995, 0.9095], ["O", 0.9909, 0.6521, 0.6852], ["Ge", 0.1911, 0.1, 0.8092], ["Ge", 0.5076, 0.2957, 0.7504], ["O", 0.1993, 0.8417, 0.8511], ["O", 0.1862, 0.0145, 0.7769], ["O", 0.8277, 0.3161, 0.918], ["Hf", 0.9908, 0.4656, 0.6841], ["O", 0.994, 0.5597, 0.8434], ["O", 0.7571, 0.9963, 0.6947], ["O", 0.7298, 0.8446, 0.8752], ["O", 0.2789, 0.4518, 0.9143], ["O", 0.3321, 0.1439, 0.8386], ["Ge", 0.4087, 0.5672, 0.6653], ["O", 0.485, 0.7271, 0.9121], ["O", 0.4202, 0.9234, 0.6936], ["O", 0.47, 0.5666, 0.7939], ["O", 0.064, 0.0117, 0.8396], ["O", 0.4884, 0.0088, 0.9639], ["O", 0.8538, 0.6619, 0.9645], ["O", 0.804, 0.1604, 0.7663], ["Ge", 0.8149, 0.7144, 0.8879], ["O", 0.8122, 0.1641, 0.6411], ["O", 0.9899, 0.8831, 0.8993], ["O", 0.3226, 0.4037, 0.6849], ["O", 0.6701, 0.8387, 0.6406], ["O", 0.8458, 0.8064, 0.6891], ["O", 0.8611, 0.9009, 0.7931], ["Ge", 0.5151, 0.07, 0.7158], ["O", 0.9482, 0.2811, 0.7064], ["O", 0.9944, 0.4759, 0.6412], ["Ge", 0.9372, 0.1155, 0.7059], ["Ge", 0.628, 0.0335, 0.7801], ["O", 0.3183, 0.1798, 0.6431], ["O", 0.828, 0.1591, 0.966], ["O", 0.0878, 0.7026, 0.7932], ["Hf", 0.804, 0.5419, 0.8198], ["O", 0.0638, 0.5543, 0.912], ["O", 0.3027, 0.6651, 0.826], ["O", 0.96, 0.7897, 0.7455], ["Hf", 0.1419, 0.9628, 0.7328], ["O", 0.1969, 0.8005, 0.733], ["O", 0.6216, 0.4399, 0.838], ["Ge", 0.7865, 0.1458, 0.9297], ["O", 0.505, 0.0088, 0.6397], ["O", 0.1553, 0.8141, 0.6409], ["O", 0.9836, 0.4902, 0.7442], ["Ge", 0.597, 0.5912, 0.764], ["O", 0.0045, 0.9695, 0.6414], ["Ge", 0.4028, 0.6916, 0.7935], ["Hf", 0.2151, 0.0055, 0.8728], ["O", 0.1034, 0.1371, 0.6922], ["O", 0.7389, 0.5977, 0.7837], ["O", 0.1474, 0.3447, 0.965], ["O", 0.9026, 0.0957, 0.9121], ["O", 0.6896, 0.3582, 0.9633], ["O", 0.5188, 0.992, 0.7493], ["O", 0.5162, 0.4557, 0.7376], ["Ge", 0.5739, 0.679, 0.9396], ["O", 0.803, 0.0732, 0.8334], ["O", 0.5797, 0.1067, 0.8095], ["O", 0.8449, 0.6732, 0.6397], ["O", 0.5309, 0.6955, 0.69], ["O", 0.3308, 0.1519, 0.9629], ["O", 0.6931, 0.6496, 0.9178], ["Ge", 0.8328, 0.3411, 0.7631], ["O", 0.1856, 0.8464, 0.9635], ["O", 0.3967, 0.1427, 0.7271], ["O", 0.283, 0.6363, 0.764], ["O", 0.1936, 0.5837, 0.6918], ["Ge", 0.1299, 0.657, 0.7581], ["O", 0.5693, 0.8546, 0.7938], ["Hf", 0.2252, 0.7807, 0.6816], ["O", 0.7437, 0.2714, 0.8607], ["Ge", 0.5946, 0.88, 0.8903], ["O", 0.3372, 0.6566, 0.6423], ["O", 0.625, 0.0201, 0.9145], ["O", 0.6762, 0.3076, 0.743], ["Ge", 0.3346, 0.0015, 0.9475], ["O", 0.0127, 0.0033, 0.9604], ["Ge", 0.2222, 0.2444, 0.664], ["Hf", 0.9348, 0.4211, 0.8788], ["O", 0.1386, 0.918, 0.6892], ["O", 0.4988, 0.525, 0.9624], ["Ge", 0.1564, 0.6965, 0.8285], ["O", 0.2148, 0.2701, 0.8052], ["O", 0.8404, 0.7231, 0.8482], ["O", 0.6695, 0.7593, 0.7462], ["O", 0.0026, 0.5023, 0.9665], ["Ge", 0.9768, 0.807, 0.664], ["Ge", 0.8534, 0.861, 0.7562], ["Ge", 0.7024, 0.8272, 0.6777], ["O", 0.3496, 0.3985, 0.8607], ["Ge", 0.6646, 0.1075, 0.843], ["O", 0.1413, 0.3105, 0.6395], ["Ge", 0.2098, 0.3371, 0.8852], ["Hf", 0.4227, 0.3698, 0.8234], ["O", 0.17, 0.1557, 0.899], ["O", 0.5339, 0.9405, 0.8603], ["O", 0.9667, 0.0316, 0.738], ["O", 0.3361, 0.6723, 0.965], ["O", 0.0556, 0.333, 0.8717], ["O", 0.6699, 0.8304, 0.9629]]}, "definitions": "The barrier for holes is the channel's valence edge less the insulator's, and that for electrons is the insulator's conduction edge less the channel's. By our own rule, the glass's valence edge passes over one filled level for every 20 anions, which in oxides usually puts it 0.2 to 0.7 eV under the highest, and with nitrogen can put it further. Its conduction edge passes over up to as many empty levels that are spread over fewer than ten atoms.", "run_times": ["r²SCAN and HSE06 on the channel's crystal (8 atoms): 8 s on 16 vCPUs (Intel Xeon).", "melt, quench and vibrations of the glass with PET-MAD, 6 runs (111 atoms): 2,242 to 2,909 s each on 4 vCPUs (AMD EPYC).", "r²SCAN relaxation of the glass in the DFT code, 6 runs (111 atoms): 162 to 898 s each on 16 vCPUs (AMD EPYC).", "levels of the glass in the DFT code, once with HSE06 and twice with dielectric-dependent PBE0, 6 runs (111 atoms): 508 to 974 s each on 16 vCPUs (AMD EPYC).", "melt and quench of the insulator on the channel with PET-MAD, 10 runs (282 atoms): 1,278 to 1,921 s each on 16 vCPUs (AMD EPYC).", "r²SCAN relaxation of the stack in the DFT code, 10 runs (378 atoms): 232 to 785 s each on 16 vCPUs (Intel Xeon)."]}